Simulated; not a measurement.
{"formula": "Ba2InSbO6", "space_group": "Fm-3m", "property": "band gap", "method": {"name": "HSE06, without phonons or spin–orbit coupling, but for the values that name the coupling", "program": "dft", "known_error": "In our tests on 31 oxides and halides of Zn, Cd, Ga, In, Ge, Sn or Sb, HSE06's gap was nearly always narrower than the measured one, by 0.55 eV on average."}, "notes": ["The change that spin–orbit coupling makes to the gap is from HSE06 made self-consistent with it."], "structure": {"cell": {"a": 8.291}, "sites": [["Ba", "8c", 0.25, 0.25, 0.25], ["In", "4a", 0, 0, 0], ["Sb", "4b", 0.5, 0.5, 0.5], ["O", "24e", 0.26, 0, 0]], "relaxed_in": "r²SCAN", "starting_structure": "a calculated one from the Materials Cloud three-dimensional crystals database, as copied in the data set Massive Atomic Diversity"}, "values": {"band_gap_eV": 2.62, "gap_type": "direct", "valence_top_at": "Γ", "conduction_bottom_at": "Γ", "least_direct_gap_eV": 2.62, "band_gap_with_spin_orbit_eV": 2.62, "least_direct_gap_with_spin_orbit_eV": 2.62}, "ground_state": {"method": "r²SCAN", "program": "dft", "energy_above_hull_meV_per_atom": 0, "band_gap_eV": 1.66, "band_gap_with_spin_orbit_eV": 1.66, "magnetic_order": "none"}, "run_times": {"this_property": ["HSE06 single point, 2 runs (10 atoms): 6 s (3×3×3 k-mesh) and 10 s (4×4×4 k-mesh) on 16 vCPUs (AMD EPYC).", "HSE06+SOC single point (10 atoms, 3×3×3 k-mesh): 46 s on 16 vCPUs (Intel Xeon).", "Together these used 17 vCPU-minutes."]}}